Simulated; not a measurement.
{"formula": "LuFeC2", "space_group": "Amm2", "property": "magnetocrystalline anisotropy and orbital moments", "method": {"name": "r²SCAN with spin–orbit coupling, in the projected form, by second variation, summed by tetrahedra", "program": "dft", "known_error": "On 20 ferromagnetic metals in our tests, given their measured structures and orders, it had the measured easy direction for 16 and the anisotropy constant within a factor of two for 10, but another order can reverse its sign. r²SCAN has no unique form for spins that can tilt. On 60 random magnets with small cells, in the DFT code but with smearing, older PAW data and coarser k-meshes, the spin–orbit part in its multicollinear form, which we trust less, differed from the projected form's by a median of 21%, and had the other sign for 6. In the projected form, second variation came within 10% of self-consistent runs for 56 of the 58 of those that had both."}, "notes": ["The anisotropy field is 2K/M, the magnetic hardness is √(K/μ₀M²), and the bound on the energy product is for a coercivity as large as that field.", "The anisotropy is for 0 K, and includes the dipolar energy. We haven't tested the orbital moments against measurements.", "The remaining notes are on the crystal's structure and ground state.", "r²SCAN puts the magnetic metals Cr, Fe and Co too low in energy beside many of their compounds, so one that has been made can seem unstable, most of all where that element is among its competing phases.", "r²SCAN can give a metal moments that are too large, or that the real one lacks, and can choose the wrong order."], "caution": "The crystal's structure or ground state is in some doubt; see the notes after the results.", "values": {"anisotropy_constant_MJ_per_m3": 0.68, "anisotropy_energy_meV_per_magnetic_atom": 0.2, "easy_axis": "a", "hard_axis": "b", "direction_is_clear_of_the_k_point_error": true, "anisotropy_field_T": 3.9, "magnetic_hardness_parameter": 2.11, "bound_on_the_energy_product_kJ_per_m3": 38, "spin_magnetisation_T": 0.44, "orbital_moments_μB": {"spins along a": {"Lu": -0.009, "Fe": 0.043}, "spins along c": {"Lu": -0.011, "Fe": 0.057}}}, "structure": {"cell": {"a": 3.462, "b": 4.506, "c": 5.921}, "sites": [["Lu", "2a", 0, 0, 0], ["Fe", "2b", 0.5, 0, 0.3989], ["C", "4e", 0.5, 0.1562, 0.7081]], "relaxed_in": "r²SCAN", "starting_structure": "a calculated one from the Materials Project"}, "ground_state": {"method": "r²SCAN", "program": "dft", "energy_above_hull_meV_per_atom": 48, "magnetic_order": "ferromagnetic", "kind_of_order_is_decided_in_this_method": false}, "notes_on_the_results": {"notes": ["Spin–orbit coupling is added to the collinear state by second variation. In r²SCAN the spin moments within atomic spheres are Fe 1.70 μB.", "The easiest direction is a. Spins along c cost 0.196 meV per magnetic atom more, and along b, the hardest, 0.420. The barrier between the first two is K = 0.68 MJ/m³, to within about 0.19 from the k-points and how they are summed.", "In meV per magnetic atom, the energy along c less that along a is made of +0.219 from spin–orbit coupling in second variation with smearing, −0.020 from removing the smearing and −0.003 from the dipolar fields between the atoms (without a sample's shape). Half the change in each element's spin–orbit energy is Lu +0.071, Fe +0.129, C +0.001. That splits what two elements cause together equally between them, and would add up to the first part if second order were exact.", "Orbital moments are means over a site's atoms, projected on orthogonalised (Löwdin) atomic orbitals, in second variation, and positive where parallel to the atom's spin.", "The dipolar part is summed over the spin density of the run without spin–orbit coupling. It leaves out each atom's field on itself, taking an atom to be all the points that lie nearest to it. With touching spheres as the atoms, it would be −0.001 meV per magnetic atom, in place of −0.003.", "In its projected form, r²SCAN sees the spin density only along the direction that is being tested, so a tilt of the spins away from that direction has no exchange field.", "The finest k-mesh has 29,700 points. The directions' energies are summed on it by tetrahedra, which have no smearing but converge more slowly with the k-mesh. The density, the spin and orbital moments and the elements' shares have a Gaussian smearing of 0.1 eV. The PAW data and the cutoff, of 561 eV, are the defaults of the DFT code.", "The remaining notes are on the crystal's structure and ground state.", "The magnetic order is undecided, since the lowest states are too close to rank with confidence."]}, "run_times": {"this_property": ["r²SCAN single point (4 atoms, 1,100 k-points, spin-polarised): 22 s on 4 vCPUs (Intel Xeon).", "NumPy and SciPy, dipolar sum over the spin density: 2 s on 4 vCPUs (Intel Xeon).", "r²SCAN single point with force-theorem magnetic anisotropy, continued from the converged state, 2 runs (4 atoms, 1,100 k-points, spin-polarised): 2.8 min (8,800-point k-mesh for the non-self-consistent bands) and 7.5 min (29,700-point k-mesh for the non-self-consistent bands) on 4 vCPUs (Intel Xeon).", "Together these used 42 vCPU-minutes."]}}